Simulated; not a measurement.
{"formula": "Pd4Ag3Sb", "space_group": "I4/mmm", "property": "Bader charges", "method": {"name": "r²SCAN, with Bader's analysis of the density", "program": "our DFT code", "known_error": "In our tests on over 100 crystals, our DFT code's and VASP's mean charges of an element differed by 0.01 e in the median, and by about 0.3 e at most, in perchlorates, where our DFT code's match a calculation with all the electrons."}, "notes": ["Sites are numbered by element in the order of the structure's list, and are given only where an element's atoms differ by 0.05 e or more.", "A Bader charge is not an oxidation state: in a salt it's usually smaller, and in an alloy it also counts how the atoms share the space.", "Our own script averages the atoms' charges, and gives any maximum of the density on a bond between two like atoms of a non-metal or metalloid to those atoms.", "Electrons between the atoms, as in an electride, count as an atom's unless the density has a maximum there.", "The values leave out spin–orbit coupling."], "values": {"mean_charges_e": {"Pd": -0.21, "Ag": 0.09, "Sb": 0.55}, "charges_of_unlike_sites_e": {"Ag1": 0.14, "Ag2": 0.07}, "mean_basin_volumes_Å3": {"Pd": 16.6, "Ag": 15.9, "Sb": 17.8}}, "structure": {"cell": {"a": 4.683, "c": 12.024}, "sites": [["Pd", "8g", 0, 0.5, 0.1216], ["Ag", "2a", 0, 0, 0], ["Ag", "4e", 0, 0, 0.2468], ["Sb", "2b", 0, 0, 0.5]], "relaxed_in": "r²SCAN", "starting_structure": "a calculated one from the Alexandria database"}, "ground_state": {"method": "r²SCAN", "program": "our DFT code", "energy_above_hull_meV_per_atom": 35, "magnetic_order": "none"}, "run_times": {"this_property": ["Our DFT code, r²SCAN single point with Bader charges (8 atoms, 864 k-points): 20 s on 4 vCPUs (AMD EPYC)."]}}